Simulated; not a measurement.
{"formula": "Mg13Ga16", "space_group": "I-43m", "property": "optical response and colour of a metal", "method": {"name": "r²SCAN", "program": "dft", "known_error": "In our tests on 21 metals, its reflectance near 633 nm missed the measured one by 4 percentage points in the median, but by 19 to 28 in copper, TiN and AuAl₂, and in an earlier test by 38 in VN."}, "notes": ["The spectrum is that of independent particles, without local fields or spin–orbit coupling. The free electrons' damping isn't calculated, but taken as 0.1 eV. The transitions between bands are smeared by 0.1 eV, and their lifetimes, which would smooth peaks and dips, are left out.", "A reflectance is a flat surface's at normal incidence, and the colour is that of its mirror reflection in daylight. They and ε are means over polarisations. The film is free-standing and has that mean ε, and the sunlight is AM1.5G. The sphere is far smaller than the wavelength, and a value for a range is a mean over photon energy.", "The lowest plasmon is taken as the first energy at which ε₁ rises through zero with an ε₂ under 2, or under 5 if that zero is sharp. The strongest peak of energy loss can lie far higher. Over 8 eV ε₁ often grazes zero, so the plasmon can be many eV wide, and another zero could have counted. Its energy hasn't been tested against measurement."], "structure": {"cell": {"a": 10.307}, "sites": [["Mg", "2a", 0, 0, 0], ["Mg", "24g", 0.1431, 0.1431, 0.4443], ["Ga", "8c", 0.1616, 0.1616, 0.1616], ["Ga", "24g", 0.0906, 0.0906, 0.7207]], "relaxed_in": "r²SCAN", "starting_structure": "a guess, made by putting other elements into another crystal's structure, and relaxing or resizing it with learned potentials"}, "values": {"unscreened_plasma_energy_of_free_electrons_eV": 3.93, "lowest_plasmon_eV": 13.14, "interband_onset_eV": null, "reflectance_percent": {"450 nm": 83, "550 nm": 82, "633 nm": 82, "650 nm": 82}, "permittivity_at_633_nm": {"ε1": -39, "ε2": 36}, "interband_ε2": {"0.5 eV": 178, "0.75 eV": 136, "1 eV": 101, "1.25 eV": 88, "1.5 eV": 66, "2 eV": 34, "3 eV": 11, "5 eV": 1.8}, "plasmonic_quality_−ε1/ε2_at_633_nm": 1.1, "colour_CIELAB": {"L*": 93, "a*": 0, "b*": 0, "C*": 0}, "sunlight_absorbed_by_an_opaque_piece_percent": 19, "daylight_through_a_10_nm_film_percent": 9, "absorption_of_a_small_sphere_in_water_um2_per_um3": {"400 to 700 nm": 5.2, "700 to 1350 nm": 1.6}, "mean_interband_ε2_from_800_to_2500_nm": 110}, "ground_state": {"method": "r²SCAN", "program": "dft", "energy_above_hull_meV_per_atom": 85, "magnetic_order": "none"}, "notes_on_the_results": {"notes": ["With the transitions between bands, the lowest plasmon lies at 13.14 eV, where the mean ε₁ rises through zero and ε₂, with the free electrons' part, is 0.07.", "The mean ε₂ of the transitions between bands is already over 1 at 0.3 eV, the lowest energy that is looked at, so no onset is given. A clear window, in which it stays under 1 just above the plasmon, is looked for only where the plasmon lies under 5 eV.", "The absorption of a small sphere of it in water has no strong, clear peak between 0.5 and 5 eV, but rises to 56 μm² per μm³ by 5 eV. The sphere's plasmon needs ε₁ near −3.5 and a small ε₂."]}, "run_times": {"this_property": ["r²SCAN single point with independent-particle optics (29 atoms, 5×5×5 k-mesh, 333 bands, k·p interpolation between the k-points): 5.1 min on 4 vCPUs (Intel Xeon)."]}}